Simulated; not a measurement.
{"formula": "K2H(BH4)", "space_group": "Imm2", "property": "spin–orbit splittings at the band edges", "method": {"name": "r²SCAN with spin–orbit coupling", "program": "dft", "known_error": "In our tests on 11 semiconductors with no atom heavier than tellurium, r²SCAN's split-off energies were typically 5% under the measured ones (in Carrier and Wei, arXiv:cond-mat/0403409), while its gaps are usually too narrow, and its spin splittings have had only one test against measurement (Sakano et al., arXiv:1205.3005)."}, "notes": ["The bands, and so the gap, were made self-consistent with spin–orbit coupling, with no atom moved.", "Coordinates of k are in the reciprocal axes of the conventional cell.", "The remaining notes are on the crystal's structure and ground state.", "The gap in r²SCAN is typically 20 to 30% too narrow, by our tests."], "values": {"r²SCAN_gap_without_the_coupling_eV": 4.28, "r²SCAN_gap_with_the_coupling_eV": 4.28, "valence_top_at": "zone-boundary point k = (0, 0.5, 0.5)", "conduction_bottom_at": "zone-boundary point k = (0, 0.5, 0.5)", "valence_spin_splitting_meV": 0, "valence_spin_splitting_coefficient_α_eV_Å": "under 0.05", "conduction_spin_splitting_meV": 0, "conduction_spin_splitting_coefficient_α_eV_Å": "under 0.05"}, "structure": {"cell": {"a": 4.769, "b": 7.631, "c": 6.149}, "sites": [["K", "4d", 0, 0.2272, 0], ["B", "2a", 0, 0, 0.4326], ["H", "2b", 0, 0.5, 0.3648], ["H", "4c", 0.2089, 0, 0.3159], ["H", "4d", 0, 0.1306, 0.5459]], "relaxed_in": "r²SCAN", "starting_structure": "a calculated one from the Alexandria database"}, "ground_state": {"method": "r²SCAN", "program": "dft", "energy_above_hull_meV_per_atom": 54, "magnetic_order": "none"}, "notes_on_the_results": {"notes": ["Without the coupling, neither edge is a threefold level that lies clear of the other bands, so no split-off energy is given.", "Spins at the valence edge: the band's two branches lie within 1 meV of each other. Near the zone-boundary point k = (0, 0.5, 0.5) they have no splitting that is linear in k, or one with a coefficient under 0.05 eV Å.", "Spins at the conduction edge: the band's two branches lie within 1 meV of each other. Near the zone-boundary point k = (0, 0.5, 0.5) they have no splitting that is linear in k, or one with a coefficient under 0.05 eV Å. The fit gives about 0.007, which is too small to be resolved here."]}, "run_times": {"this_property": ["r²SCAN+SOC single point with band energies (8 atoms, 75 k-points, with a search for the band edges over many further k-points): 11 s on 16 vCPUs (Intel Xeon)."]}}